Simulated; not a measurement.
{"formula": "CoGaCrO4", "space_group": "P4_122", "property": "Bader charges", "method": {"name": "r²SCAN+U (U = 2.3 eV on Co and 1 eV on Cr), with Bader's analysis of the density", "program": "our DFT code", "known_error": "In our tests on over 100 crystals, our DFT code's and VASP's mean charges of an element differed by 0.01 e in the median, and by about 0.3 e at most, in perchlorates, where our DFT code's match a calculation with all the electrons."}, "notes": ["A Bader charge is not an oxidation state: in a salt it's usually smaller, and in an alloy it also counts how the atoms share the space.", "Our own script averages the atoms' charges, and gives any maximum of the density on a bond between two like atoms of a non-metal or metalloid to those atoms.", "The remaining notes are on the crystal's structure and ground state.", "In our tests on oxides, the gap in r²SCAN with a U missed measured ones by 0.5 eV on average, and was about as often too wide as too narrow.", "r²SCAN+U can choose the wrong magnetic order, or give one to a crystal that really has none."], "structure": {"cell": {"a": 5.899, "c": 8.262}, "sites": [["Co", "4a", 0, 0.246, 0], ["Ga", "4c", 0.2532, 0.2532, 0.375], ["Cr", "4b", 0.5, 0.2486, 0], ["O", "8d", 0.0099, 0.2624, 0.7488], ["O", "8d", 0.2615, 0.4901, 0.9908]], "relaxed_in": "r²SCAN+U (U = 2.3 eV on Co and 1 eV on Cr)", "starting_structure": "a calculated one from the Open Quantum Materials Database"}, "values": {"mean_charges_e": {"Co": 1.39, "Ga": 1.93, "Cr": 1.88, "O": -1.3}, "mean_basin_volumes_Å3": {"Co": 8.6, "Ga": 8.8, "Cr": 7.5, "O": 11.7}}, "ground_state": {"method": "r²SCAN+U", "program": "our DFT code", "energy_above_hull_meV_per_atom": 19, "magnetic_order": "antiferromagnetic"}, "run_times": {"this_property": ["Our DFT code, r²SCAN+U single point with Bader charges (28 atoms, 150 k-points, spin-polarised): 96 s on 16 vCPUs (AMD EPYC)."]}}